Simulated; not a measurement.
{"title": "On α-PdCl₂(110), one Pd atom takes 2 OH in exchange for the surface's halide", "sort": "ligand exchange", "process": "A model of a step in thermal atomic layer etching. Materials and reagents are varied systematically, so this pair needn't be a known or workable etch.", "surface": "α-PdCl₂(110). The reacting atom is one of the top Pd atoms, chosen for its low coordination. It starts with 4 Cl as neighbours, of which no Cl is terminal.", "notation": "Each energy is that of its equation's right side less the left, so it's negative where energy is released. What isn't in square brackets is a gas.", "series": [{"series": "On chlorides, heavier halides and chlorinated surfaces, a metal atom takes 2 OH in exchange for the surface's halide", "what_changes": "the surface", "here": "α-PdCl₂(110)"}, {"series": "On α-PdCl₂(110), one Pd atom takes 2 of an anionic ligand in exchange for the surface's halide", "what_changes": "the ligand", "here": "OH"}, {"series": "On α-PdCl₂(110), one Pd atom takes one OH after another", "what_changes": "their number", "here": 2}, {"series": "On chlorides, heavier halides and chlorinated surfaces, a metal atom takes as many OH as its valence", "what_changes": "the surface", "here": "α-PdCl₂(110)"}], "method": {"slab": "The slab was cut from the crystal, at r²SCAN+rVV10's lattice, as a stoichiometric and nonpolar one whose ending the learned potential PET-MAD chose. Both its sides were relaxed in r²SCAN+rVV10 before its lowest atoms were held. For this record DFT relaxed all but the 20 held atoms of the slab's 72 (Pd₂₄Cl₄₈), in a periodic cell of 13.30 by 13.30 Å at 61° (1.55 nm²) that is 30 Å high.", "dft": "Plane-wave PAW DFT in our DFT code, with a cutoff of 570 eV (around which the plane waves fade out), a 2×2 mesh of k-points shifted from Γ by 0.5 and 0.5 of a step, Gaussian smearing of 0.02 eV and a dipole correction. Each gas is one molecule in a box, at the same cutoff. Structures were converged on r²SCAN+rVV10's own forces, to 0.03 eV/Å unless a doubt says otherwise, by our optimiser, in which a learned potential only chooses the next point. Each energy is then a single point with a search for lower electronic states, magnetic ones included. The values in HSE06-D3(BJ), rev-vdW-DF2 and RPBE are such single points on r²SCAN+rVV10's structures, and not those methods' own minima or saddles. RPBE has no dispersion term, so can put a state that dispersion binds, as it does a large adsorbed molecule, far too high. VASP 6.6.1 repeated r²SCAN+rVV10's single points, with its own PAW datasets and a cutoff of 600 eV.", "search": "Each changed surface was searched with the potential PET-MAD-S 1.6, learned from r²SCAN without spin, with D3(BJ) added, in 144 to 624 relaxations from random starts, short hot dynamics, ligands placed anew and hops of anions. Only forms in which every ligand is whole and bonded to the reacting atom, and no other metal atom has moved by over 1.6 Å, were counted. Those counts include a deeper search, from new starts and with more moves of anions, for the surface with 2 OH on its Pd atom and 2 Cl fewer and the surface without its Pd atom and 2 Cl. The vacancy was also searched without the limit on moves. Molecules' shapes and spins were searched with the learned potential OrbMol-v2. DFT relaxed the lowest one or few of each, and its own lowest is given. A lower form may exist.", "crystal": "The bulk crystal is PdCl₂ in the space group Pnnm, relaxed in r²SCAN+rVV10, with a 6×2×6 mesh of k-points."}, "known_errors": ["This sort missed our check against the temperatures at which chlorosilanes and TiCl₄ begin to etch fluoride powders, which tests only an order. Over 17 cases, the energy of an atom's whole removal from one flat face in r²SCAN+rVV10 put 28 of 38 like pairs (74%) in the measured order, where the mark was 75% and chance gives 50%. Those cases rest on seven slabs, and no other ligand or sort of surface was tested.", "A search with twice the effort and another seed led DFT to a form of one of the changed surfaces over 0.1 eV lower in 11 of 46 repeated cases (by up to 1.33 eV). Those repeats were made without any deeper search. On halides, slabs with 1.5 to 2.1 times the atoms changed 12 cases' energies by 0.076 eV on average (2.1% of their mean size), and by at most 0.22. VASP, on the same structures and where it found the same total moments, changed 26 cases' energies by 0.035 eV on average (1.3% of their mean size), and by at most 0.18. A finer k-mesh changed 24 cases' energies by 0.007 eV on average (0.2% of their mean size), and by at most 0.08.", "With two or more ligands on the atom, one search alone can miss a far lower form. ", "Molecules and crystals passed our check of the changes between like cases, against measured or tabulated enthalpies, which include the vibrations that these energies lack. r²SCAN+rVV10's mean errors, with their shares of the enthalpies' mean size, were 0.17 eV (5%) for 19 sublimations of halides, 0.10 eV (9%) for 13 gaseous dimers and adducts, 0.31 eV (33%) for 9 gas reactions that each exchange two to four F for Cl (half of it from InF₃ alone) and 0.33 eV (35%) for 4 reactions that form gaseous acetylacetonates. In the first two groups its values mostly lie above the enthalpies. On r²SCAN+rVV10's structures the four shares were 4, 8, 50 and 52% in HSE06-D3(BJ); 11, 10, 39 and 46% in rev-vdW-DF2; 43, 42, 41 and 53% in RPBE; 4, 5, 35 and 24% in ωB97M-V.", "Energies are electronic ones, extrapolated to no smearing, with no zero-point, thermal or entropy terms and no spin–orbit coupling. They hold for this slab and coverage, and the slab's size wasn't varied for this case.", "These are differences between minima. No barrier was calculated, nor any decomposition of the ligands, and each gas is the one written molecule, though some would condense or form larger ones."], "values": [{"quantity": "energy to take up the last ligand from its acid", "definition": "[the surface with 1 OH on its Pd atom and 1 Cl fewer] + H₂O → [the surface with 2 OH on its Pd atom and 2 Cl fewer] + HCl", "eV": {"r²SCAN+rVV10": 0.76, "HSE06-D3(BJ)": 0.93, "rev-vdW-DF2": 0.74, "RPBE": 0.67, "r²SCAN+rVV10 in VASP": 0.75}, "agreement": "The 3 methods with dispersion agree on the sign, and span 0.19 eV, or 25% of r²SCAN+rVV10's value. RPBE, without dispersion, has the same sign as r²SCAN+rVV10."}, {"quantity": "energy for the atom to leave with its ligands", "definition": "[the surface with 2 OH on its Pd atom and 2 Cl fewer] → [the surface without its Pd atom and 2 Cl] + Pd(OH)₂", "eV": {"r²SCAN+rVV10": 5.45, "HSE06-D3(BJ)": 5.52, "rev-vdW-DF2": 4.75, "RPBE": 2.62, "r²SCAN+rVV10 in VASP": 5.45}, "agreement": "The 3 methods with dispersion agree on the sign, and span 0.77 eV, or 14% of r²SCAN+rVV10's value. RPBE, without dispersion, has the same sign as r²SCAN+rVV10."}, {"quantity": "energy for the atom to leave as its plain halide", "definition": "[the starting surface] → [the surface without its Pd atom and 2 Cl] + PdCl₂", "eV": {"r²SCAN+rVV10": 5.25, "HSE06-D3(BJ)": 5.58, "rev-vdW-DF2": 4.62, "RPBE": 2.37, "r²SCAN+rVV10 in VASP": 5.25}, "agreement": "The 3 methods with dispersion agree on the sign, and span 0.96 eV, or 18% of r²SCAN+rVV10's value. RPBE, without dispersion, has the same sign as r²SCAN+rVV10."}, {"quantity": "energy of the whole removal from this site", "definition": "[the starting surface] + 2 H₂O → [the surface without its Pd atom and 2 Cl] + Pd(OH)₂ + 2 HCl", "eV": {"r²SCAN+rVV10": 7.01, "HSE06-D3(BJ)": 7.39, "rev-vdW-DF2": 6.27, "RPBE": 3.97, "r²SCAN+rVV10 in VASP": 6.98}, "agreement": "The 3 methods with dispersion agree on the sign, and span 1.12 eV, or 16% of r²SCAN+rVV10's value. RPBE, without dispersion, has the same sign as r²SCAN+rVV10."}, {"quantity": "energy of the vacancy's healing", "definition": "[the surface without its Pd atom and 2 Cl] → [the surface without its Pd atom and 2 Cl, with its other metal atoms free to change sites]", "eV": {"r²SCAN+rVV10": -1.26, "HSE06-D3(BJ)": -1.17, "rev-vdW-DF2": -1.23, "RPBE": -1.37, "r²SCAN+rVV10 in VASP": -1.27}, "agreement": "The 3 methods with dispersion agree on the sign, and span 0.09 eV, or 7% of r²SCAN+rVV10's value. RPBE, without dispersion, has the same sign as r²SCAN+rVV10."}, {"quantity": "energy of the whole removal from the bulk crystal", "definition": "[one Pd atom's share of the bulk crystal] + 2 H₂O → Pd(OH)₂ + 2 HCl", "eV": {"r²SCAN+rVV10": 4.71, "HSE06-D3(BJ)": 4.85, "rev-vdW-DF2": 4.34, "RPBE": 3.07}, "agreement": "The 3 methods with dispersion agree on the sign, and span 0.51 eV, or 11% of r²SCAN+rVV10's value. RPBE, without dispersion, has the same sign as r²SCAN+rVV10."}], "notes": ["For PdCl₂, a form whose total moment is 2 μB smaller lies only 0.21 eV higher in r²SCAN+rVV10. The other methods didn't calculate it.", "The energies of leaving and removal are to the vacancy at the atom's own site. Adding the energy of healing gives them once its neighbours have moved."], "states": {"about": "All of these are r²SCAN+rVV10's, unless a key names another method. An atom's number is its place in the cell, and a bonded neighbour is any atom within about 1.3 times the sum of the covalent radii. Atoms' moments are Hirshfeld's. A slab's gap and edges are those of the whole thin slab at its k-points, surface states and underside included, so they aren't the material's own. Those points omit Γ, so they can overstate even the slab's gap, and serve only to compare states. Where a molecule has no bound empty level, its LUMO is a state of its box. The dipole is the whole cell's, and is positive where its positive end is on top. Numbers differ from state to state. Positions are those of the reacting atom, its ligands and their bonded neighbours, or of the atoms around a vacancy, with the vacuum along +z.", "each": [{"state": "the starting surface", "formula": "Pd₂₄Cl₄₈", "bonded_neighbours_Å": {"Pd15": "Cl58 2.31, Cl59 2.31, Cl60 2.31, Cl69 2.31"}, "bonds_that_tie_it_to_the_surface_Å": {"Pd15": [2.31, 2.31, 2.31, 2.31]}, "bader_charges_e": {"Pd15": 0.69}, "gap_eV": {"r²SCAN+rVV10": 1.17, "HSE06-D3(BJ)": 2.55}, "band_edges_from_the_vacuum_eV": {"r²SCAN+rVV10": {"highest_filled": -6.67, "lowest_empty": -5.5}, "HSE06-D3(BJ)": {"highest_filled": -7.51, "lowest_empty": -4.96}}, "dipole_e_Å": 0.0, "positions_Å": "Pd15 13.48 4.01 14.07; Cl58 12.97 1.76 14.23; Cl59 11.26 4.66 14.22; Cl60 13.98 6.27 14.00; Cl69 15.70 3.36 14.00"}, {"state": "the surface with 1 OH on its Pd atom and 1 Cl fewer", "formula": "Pd₂₄HOCl₄₇", "bonded_neighbours_Å": {"Pd15": "O72 2.04, Cl59 2.31, Cl68 2.31, Cl58 2.34"}, "bonds_that_tie_it_to_the_surface_Å": {"Pd15": [2.31, 2.31, 2.34]}, "ligands'_bonds_to_metal_atoms_Å": ["OH: O72–Pd15 2.04, O72–Pd22 2.04"], "rise_from_its_starting_place_Å": -0.05, "bader_charges_e": {"Pd15": 0.76, "O72": -0.99, "sum over the ligands": -0.41}, "gap_eV": {"r²SCAN+rVV10": 1.06, "HSE06-D3(BJ)": 2.46}, "dipole_e_Å": -0.11}, {"state": "the surface with 2 OH on its Pd atom and 2 Cl fewer", "formula": "Pd₂₄H₂O₂Cl₄₆", "other_starts_relaxed_by_dft_lie_higher_by_eV": [0.17, 0.2], "bonded_neighbours_Å": {"Pd15": "O71 2.03, O73 2.03, Cl59 2.33, Cl58 2.33"}, "bonds_that_tie_it_to_the_surface_Å": {"Pd15": [2.33, 2.33]}, "ligands'_bonds_to_metal_atoms_Å": ["OH: O71–Pd15 2.03, O71–Pd22 2.03", "OH: O73–Pd15 2.03, O73–Pd22 2.03"], "rise_from_its_starting_place_Å": -0.12, "bader_charges_e": {"Pd15": 0.82, "O71": -0.99, "O73": -0.99, "sum over the ligands": -0.83}, "gap_eV": {"r²SCAN+rVV10": 0.89, "HSE06-D3(BJ)": 2.3}, "band_edges_from_the_vacuum_eV": {"r²SCAN+rVV10": {"highest_filled": -6.66, "lowest_empty": -5.76}, "HSE06-D3(BJ)": {"highest_filled": -7.56, "lowest_empty": -5.25}}, "dipole_e_Å": -0.21, "positions_Å": "Pd15 13.63 3.94 13.95; Pd22 15.20 1.27 13.95; Cl58 11.41 4.64 14.10; Cl59 14.07 6.22 13.93; O71 13.29 1.94 14.11; H72 12.78 1.64 13.35; O73 15.55 3.27 13.98; H74 16.02 3.55 13.17"}, {"state": "H₂O", "formula": "H₂O", "bonded_neighbours_Å": {"H1": "O2 0.96"}, "bader_charges_e": {"H1": 0.57, "O2": -1.14}}, {"state": "HCl", "formula": "HCl", "bonded_neighbours_Å": {"H1": "Cl2 1.28"}, "bader_charges_e": {"H1": 0.29, "Cl2": -0.29}}, {"state": "the surface without its Pd atom and 2 Cl", "formula": "Pd₂₃Cl₄₆", "other_starts_relaxed_by_dft_lie_higher_by_eV": [0.06, 0.14, 0.23, 0.41], "bonded_neighbours_Å": {"Cl57": "Pd16 2.24", "Cl66": "Pd21 2.24", "Pd16": "Cl57 2.24, Cl60 2.31, Cl59 2.38, Cl41 2.42", "Pd21": "Cl66 2.24, Cl65 2.31, Cl62 2.38, Cl40 2.42"}, "gap_eV": {"r²SCAN+rVV10": 0.56, "HSE06-D3(BJ)": 1.68}, "dipole_e_Å": -0.51, "positions_Å": "Pd16 12.09 7.14 13.87; Pd21 15.55 1.28 13.87; Cl57 14.22 6.67 14.40; Cl66 16.16 3.37 14.40"}, {"state": "Pd(OH)₂", "formula": "PdH₂O₂", "other_starts_relaxed_by_dft_lie_higher_by_eV": [0.04, 0.33], "bonded_neighbours_Å": {"Pd1": "O2 1.90, O4 1.90"}, "bader_charges_e": {"Pd1": 0.87, "O2": -0.99, "O4": -0.99}, "moments_muB": {"molecule": 2.0, "Pd1": 1.33, "O2": 0.31, "O4": 0.31}, "homo_lumo_gap_eV": {"r²SCAN+rVV10": 1.37, "HSE06-D3(BJ)": 2.81}, "positions_Å": "Pd1 7.92 8.22 7.63; O2 7.97 9.90 6.74; H3 8.17 10.65 7.31; O4 7.82 6.44 8.29; H5 7.99 6.36 9.24"}, {"state": "PdCl₂", "formula": "PdCl₂", "other_starts_relaxed_by_dft_lie_higher_by_eV": [0.21], "bonded_neighbours_Å": {"Pd1": "Cl2 2.18, Cl3 2.18"}, "bader_charges_e": {"Pd1": 0.68, "Cl3": -0.34}, "moments_muB": {"molecule": 2.0, "Pd1": 1.11, "Cl2": 0.44, "Cl3": 0.44}}, {"state": "the surface without its Pd atom and 2 Cl, with its other metal atoms free to change sites", "formula": "Pd₂₃Cl₄₆", "other_starts_relaxed_by_dft_lie_higher_by_eV": [0.2], "bonded_neighbours_Å": {"Pd7": "Cl54 2.34, Cl42 2.34, Cl66 2.35, Cl57 2.35", "Cl66": "Pd21 2.31, Pd7 2.35", "Cl57": "Pd16 2.31, Pd7 2.35", "Pd21": "Cl66 2.31, Cl40 2.32, Cl62 2.32, Cl65 2.35", "Pd16": "Cl57 2.31, Cl41 2.32, Cl59 2.32, Cl60 2.35"}, "gap_eV": {"r²SCAN+rVV10": 1.15, "HSE06-D3(BJ)": 2.52}, "dipole_e_Å": -0.06}]}, "run_times": ["r²SCAN+rVV10 relaxation in our DFT code, with the learned potential PET-MAD choosing the steps, 12 runs (69 to 74 atoms): 73 to 161 s each on 16 vCPUs (AMD EPYC).", "r²SCAN+rVV10 single point in our DFT code, with a search for lower electronic states, 12 runs (69 to 74 atoms): 281 to 877 s each on 16 vCPUs (AMD EPYC).", "search for low forms with the learned potential PET-MAD and D3(BJ), 7 runs (69 to 74 atoms): 462 to 2,567 s each on 16 vCPUs (AMD EPYC, Intel Xeon).", "search for low forms with the learned potential PET-MAD and D3(BJ) (72 atoms): 935 s on 32 vCPUs (AMD EPYC).", "rev-vdW-DF2 single point in our DFT code, with a search for lower electronic states, 5 runs (69 to 74 atoms): 170 to 435 s each on 16 vCPUs (AMD EPYC, AMD EPYC 9755).", "RPBE single point in our DFT code, with a search for lower electronic states, 5 runs (69 to 74 atoms): 154 to 322 s each on 16 vCPUs (AMD EPYC, Intel Xeon 6975P-C).", "HSE06-D3(BJ) single point in our DFT code, with a search for lower electronic states, 2 runs (69 to 72 atoms): 30 to 31 s each on one H200.", "HSE06-D3(BJ) single point in our DFT code, with a search for lower electronic states, 3 runs (69 to 74 atoms): 34 to 82 s each on one H100.", "search for a molecule's low forms with the learned potential OrbMol-v2, 4 runs (2 to 5 atoms): 8 to 18 s each on 8 vCPUs (AMD EPYC, Intel Xeon).", "r²SCAN+rVV10 relaxation of a molecule in our DFT code, with the learned potential OrbMol-v2 choosing the steps, 7 runs (2 to 5 atoms): 13 to 292 s each on 16 vCPUs (AMD EPYC).", "r²SCAN+rVV10 single point of a molecule in our DFT code, with a search for lower electronic states, 7 runs (2 to 5 atoms): 32 to 433 s each on 8 vCPUs (AMD EPYC, AMD EPYC 9755, Intel Xeon 6975P-C).", "rev-vdW-DF2 single point of a molecule in our DFT code, with a search for lower electronic states, 4 runs (2 to 5 atoms): 18 to 102 s each on 8 vCPUs (AMD EPYC, Intel Xeon 6975P-C).", "RPBE single point of a molecule in our DFT code, with a search for lower electronic states, 4 runs (2 to 5 atoms): 9 to 48 s each on 8 vCPUs (AMD EPYC, Intel Xeon 6975P-C).", "HSE06-D3(BJ) single point of a molecule in our DFT code, with a search for lower electronic states, 2 runs (2 to 3 atoms): 17 to 20 s each on 8 vCPUs (AMD EPYC).", "ωB97M-V single point of a molecule in our DFT code, with a search for lower electronic states, 2 runs (2 to 3 atoms): 60 to 66 s each on 8 vCPUs (AMD EPYC).", "HSE06-D3(BJ) single point of a molecule in our DFT code, with a search for lower electronic states (5 atoms): 10 s on one H100.", "ωB97M-V single point of a molecule in our DFT code, with a search for lower electronic states (5 atoms): 19 s on one H100.", "HSE06-D3(BJ) single point of a molecule in our DFT code, with a search for lower electronic states (3 atoms): 18 s on one H200.", "ωB97M-V single point of a molecule in our DFT code, with a search for lower electronic states (3 atoms): 37 s on one H200.", "r²SCAN+rVV10 single point of the bulk crystal in our DFT code, with a search for lower electronic states (6 atoms): 10 s on 16 vCPUs (AMD EPYC).", "rev-vdW-DF2 single point of the bulk crystal in our DFT code, with a search for lower electronic states (6 atoms): 7 s on 16 vCPUs (AMD EPYC).", "RPBE single point of the bulk crystal in our DFT code, with a search for lower electronic states (6 atoms): 5 s on 16 vCPUs (AMD EPYC).", "HSE06-D3(BJ) single point of the bulk crystal in our DFT code, with a search for lower electronic states (6 atoms): 12 s on one H200."]}